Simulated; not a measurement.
{"formula": "SrLaAgSe2S", "space_group": "Cmcm", "property": "point defect", "of": {"defect": "Y on Sr's site"}, "method": {"name": "DD-RSH-CAM supercell at one k-point, with the atoms held where r²SCAN+rVV10 left them after a search in PBEsol, and corrected for its size", "program": "VASP 6.6.1, with our DFT code for the band gap and the permittivities, and pydefect 0.10.1 for the correction", "known_error": "Seventeen donors' levels were 0.19 eV from measured ones on average, but the six deeper than 0.1 eV were 0.4 off and the worst 1.7."}, "notes": ["Charges from +1 to −1 were calculated, in a supercell of 60 atoms whose images lie 10.8 Å apart. There, at one mean-value k-point, away from Γ, VASP relaxed twelve defect structures with PBEsol, and then, with r²SCAN+rVV10, the best at each charge that the defect held. A relaxation stops, often at its first step in the second functional, once it is predicted to gain under 4 meV more in the first or 8 meV in the second, and that gain is counted. One that runs out of steps may have up to 50 meV left. The size correction (after Kumagai and Oba) uses a static permittivity of 12.6 to 18.0 by axis.", "Only the nearest neighbours are listed, so longer bonds may be left out.", "A shallow level's depth isn't the hybrid's own, since the model takes its mass and permittivity from the study in r²SCAN.", "The remaining notes are on the crystal's structure and ground state.", "r²SCAN+rVV10 puts Cu's and Ag's filled d levels too high, so such a compound's gap is typically 0.6 to 1.1 eV too narrow, and can close."], "caution": "Some of these results are doubtful; see the notes after them.", "values": {"host_band_gap_eV": 2.55, "stable_charges": [1, 0], "transition_levels": [{"charges": "+1/0", "above_valence_band_eV": 2.51, "below_conduction_band_eV": 0.05, "kind": "shallow donor"}]}, "structure": {"cell": {"a": 4.251, "b": 13.63, "c": 10.77}, "sites": [["Ag", "4c", 0, 0.4772, 0.25], ["Sr", "4c", 0, 0.7426, 0.25], ["La", "4a", 0, 0, 0], ["Se", "8f", 0, 0.352, 0.065], ["S", "4c", 0, 0.0852, 0.25]], "relaxed_in": "r²SCAN+rVV10", "starting_structure": "a calculated one from the Open Quantum Materials Database"}, "ground_state": {"method": "r²SCAN+rVV10", "program": "our DFT code", "energy_above_hull_meV_per_atom": 26, "magnetic_order": "none"}, "notes_on_the_results": {"notes": ["VASP then ran DD-RSH-CAM on three of the defect's structures and on the perfect cell, with the atoms held. Those are the states that were stable in r²SCAN or might become so, and the hybrid hasn't tested any other charge. The valence-band top is the perfect cell's highest level, moved by r²SCAN's step from its k-point to the true top, and the gap of 2.6 eV is DD-RSH-CAM's by our DFT code. DD-RSH-CAM's share of exact exchange falls from 100% at short range to 16% at long range, which is the inverse of the crystal's electronic permittivity, and is half way between at 0.4 Å.", "As the Fermi level rises through the gap, the defect's charge goes from +1 to 0. (+1/0) is shallow: no deeper state of its electron was found, and a hydrogen-like model with a calculated band mass of 0.79 free-electron masses binds it by roughly 0.047 eV. No negative state was found to be stable in the gap (though the crossing (+1/−1) lies only 0.15 eV inside the conduction band).", "Counting from the valence-band top, the study from r²SCAN+rVV10's energies, in HSE06's gap of 2.3 eV, has (+1/0) shallow, about 0.047 eV from the conduction-band bottom by a hydrogen-like model.", "At a charge of +1, it has 2 S at 2.87 Å, 6 Se at 3.07 to 3.64 Å and 1 Ag at 3.62 Å, where Sr had 2 S at 3.02 Å, 6 Se at 3.27 to 3.63 Å and 1 Ag at 3.62 Å.", "Much of the conduction-band bottom lies on La, whose 4f levels r²SCAN+rVV10 misplaces, so the defect's levels are less sure than usual. At a charge of −1 the extra electrons spread widely from each of the search's usual starting structures that settled in PBEsol, whose conduction band lies too low. So four distorted starting structures were relaxed again at a k-point where that band lies 0.35 eV higher. None gave a settled structure with those electrons localised in the gap. A DX centre isn't ruled out."]}, "run_times": {"this_property": ["Our DFT code, r²SCAN DFPT permittivity and Born charges with their ground state (12 atoms, 81 k-points, further k-points of its own for the field's response): 35 s on 16 vCPUs (AMD EPYC).", "Our DFT code, RPA@r²SCAN dielectric matrix at one q-point with its ground state (12 atoms, 3 k-points, 1,302 empty bands, 150 eV screening cutoff): 31 s on 16 vCPUs (AMD EPYC).", "Our DFT code, DD-RSH-CAM single point (12 atoms, 48 k-points): 2.5 min on 16 vCPUs (AMD EPYC).", "Our DFT code, DD-RSH-CAM's screened stand-in single point with band energies (12 atoms, 48 k-points, bands at 2 k-points): 3.0 min on 16 vCPUs (AMD EPYC).", "Our DFT code, r²SCAN single point, 2 runs (12 atoms): 12 s (48 k-points) and 20 s (144 k-points) on 4 vCPUs (AMD EPYC).", "Our DFT code, r²SCAN single point with band energies, 2 runs (12 atoms, 48 k-points): 16 s (bands at 16 k-points) and 19 s (bands at 52 k-points) on 4 vCPUs (AMD EPYC).", "Our DFT code, HSE06 single point with band energies (12 atoms, 48 k-points, bands at 2 k-points): 2.5 min on 16 vCPUs (AMD EPYC).", "Our DFT code, r²SCAN single point with band energies (12 atoms, 96 k-points, bands at 4 k-points): 20 s on 4 vCPUs (AMD EPYC).", "Our DFT code, r²SCAN DFPT Γ-point phonons, permittivity and Born charges with their ground state (12 atoms, 81 k-points, further k-points of its own for the field's response): 72 s on 16 vCPUs (AMD EPYC).", "pydefect, finite-size charge corrections, 15 runs: 2 to 3 s each on 4 vCPUs (AMD EPYC), summing to 32 s.", "Its runs, timed or not, include those on the perfect crystal, and the semilocal search for the defect's structures."]}}